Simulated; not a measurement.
{"formula": "Ca3Cu4Zn4", "space_group": "Immm", "property": "orbital make-up of the electronic states", "method": {"name": "r²SCAN, with Löwdin's projections of the states", "program": "our DFT code", "known_error": "In our tests on 61 crystals, our DFT code and VASP agreed within 0.05 eV on a centre and 1 point on a share nine times in ten, but another choice of orbitals often changes a share by 10 to 60% of itself, and typically moves a centre by 0.1 eV, or by 0.3 for an early metal's d and 0.7 for a metal's p."}, "notes": ["Our DFT code projects the states on free atoms' orbitals, made orthogonal by Löwdin's method, and our own script averages over energy, so counts and shares are approximate.", "A shell's centre is the mean energy of the middle 80% of its filled states, over all its element's atoms, and its marks are the means around their 10% and 90% points. Its count includes its share of the bonds, so a formally empty shell has one too.", "In our tests against measurement (in arXiv:1505.05245 and arXiv:2007.11150), r²SCAN put the d states of Zn and Cd 1.6 to 3.2 eV too high.", "Energies are from the Fermi level, and states are counted down to −12 eV, or −17 for Zn 3d. A shell may have gaps between its marks, so its centre is a mean and needn't be a level. Weight in a distant band can pull a mark far out, and the centre too.", "Densities of states are of both spins, and are converged to about 5%, except beside narrow peaks and in dips. Those at the Fermi level are averaged over about 0.1 eV, so beside a steep edge they take in its tail.", "The empty d shell of Ca is projected on for the shares, and not for the counts.", "The d shell of Ca is wide enough to take in part of the neighbours' states, so its weight at the Fermi level can be too high."], "caution": "Some of these results are doubtful; see the notes after them.", "structure": {"cell": {"a": 3.976, "b": 4.157, "c": 25.388}, "sites": [["Ca", "2a", 0, 0, 0], ["Ca", "4j", 0.5, 0, 0.3523], ["Cu", "4i", 0, 0, 0.4522], ["Cu", "4j", 0.5, 0, 0.1937], ["Zn", "4i", 0, 0, 0.2511], ["Zn", "4j", 0.5, 0, 0.0977]], "relaxed_in": "r²SCAN", "starting_structure": "a calculated one from the Alexandria database"}, "values": {"filled_shells": {"Cu 3d": {"electrons_per_atom": 9.9, "centre_eV": -3.09, "lower_mark_eV": -3.7, "upper_mark_eV": -2.5}, "Zn 3d": {"electrons_per_atom": 10.0, "centre_eV": -7.42, "lower_mark_eV": -7.7, "upper_mark_eV": -7.2}}, "states_at_the_fermi_level_per_eV_per_atom": 0.45, "mean_states_per_eV_per_atom_in_ranges_from_the_fermi_level": {"−1.5 to 0 eV": 0.36, "−0.3 to 0 eV": 0.45, "0 to 0.3 eV": 0.45, "0 to 1.5 eV": 0.51}, "shares_at_the_fermi_level_percent": {"Ca 3d": 29, "Cu 3d": 5, "Zn 3d": 1, "the rest": 65}, "states_at_the_fermi_level_per_eV_per_atom_of_its_element": {"Ca 3d": 0.48, "Cu 3d": 0.067, "Zn 3d": 0.007}}, "ground_state": {"method": "r²SCAN", "program": "our DFT code", "energy_above_hull_meV_per_atom": 49, "magnetic_order": "none"}, "notes_on_the_results": {"notes": ["Within 1.5 eV of the Fermi level the density of states, per eV and atom and averaged over about 0.1 eV, is highest (0.55) at +0.55 eV. Within 1.5 eV of the Fermi level it is lowest (0.26) at the lower end of that range.", "The rest of the states lies in shells that aren't named, such as most elements' outer s, or in no orbital, as between the atoms. At the Fermi level it is so large that the named shells are a poor description. Most metals' empty p shells aren't projected on, so their neighbours' counts and shares take in part of that weight.", "The remaining notes are on the crystal's structure and ground state.", "Another structure of this formula, one from Alexandria in space group I-43m, lies 23 meV per atom below the crystal."]}, "run_times": {"this_property": ["Our DFT code, r²SCAN single point with density of states, 2 runs (11 atoms, 9×9×9 k-mesh, 17×17×17 k-mesh for the density of states): 60 s to 1.9 min each on 16 vCPUs.", "Of these, the runs added for the analysis of the shells (methods run: r²SCAN) used 30 vCPU-minutes.", "Of these, the runs added for the analysis of the Fermi level (methods run: r²SCAN) used 16 vCPU-minutes.", "A calculation may also rest on runs that weren't added for it."]}}